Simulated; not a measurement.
{"formula": "Mn2Co", "space_group": "Cmcm", "property": "plasma frequency and Fermi velocity", "method": {"name": "r²SCAN", "program": "The DFT code and BoltzTraP2 26.3.1", "known_error": "In our tests on 28 metals, its plasma frequencies missed the measured ones by 13% in the median and were mostly too high, most of all in the magnets Fe and FeSn, at 1.7 and 2.6 times the measured."}, "notes": ["BoltzTraP2 interpolated the bands from 1639 irreducible k-points. The sums over the Fermi surface are at 300 K, without spin–orbit coupling. The plasma frequency is Drude's, unscreened. All electrons are taken to have one mean free path λ, which isn't calculated. Correlations that make electrons heavier are left out.", "These are the figures of the magnetic order that is given, and can change much with that order.", "The remaining notes are on the crystal's structure and ground state.", "r²SCAN puts the magnetic metals Cr, Fe and Co too low in energy beside many of their compounds, so one that has been made can seem unstable, most of all where that element is among its competing phases.", "r²SCAN can give a metal moments that are too large, or that the real one lacks, and can choose the wrong order.", "r²SCAN's large moments on Mn made several metals' volumes over 5% too large in our tests."], "caution": "The crystal's structure or ground state is in some doubt; see the notes after the results.", "values": {"plasma_frequency_eV": 2.29, "rms_fermi_velocity_1e5_m_per_s": 3.04, "resistivity_times_mean_free_path_1e-16_ohm_m2": 31.0, "lowest_plasma_frequency_eV": 1.03, "highest_plasma_frequency_eV": 3.03, "resistivity_times_mean_free_path_along_best_axis_1e-16_ohm_m2": 18.6, "resistivity_times_mean_free_path_along_worst_axis_1e-16_ohm_m2": 130}, "structure": {"cell": {"a": 2.982, "b": 12.168, "c": 4.101}, "sites": [["Mn", "4c", 0, 0.0771, 0.25], ["Mn", "4c", 0, 0.7488, 0.25], ["Co", "4c", 0, 0.4132, 0.25]], "relaxed_in": "r²SCAN", "starting_structure": "a calculated one from the Alexandria database"}, "ground_state": {"method": "r²SCAN", "program": "dft", "energy_above_hull_meV_per_atom": 63, "magnetic_order": "antiferromagnetic"}, "notes_on_the_results": {"notes": ["The plasma frequency is 3.03 eV along a, 2.34 along c and 1.03 along b, with a root mean square of 2.29. On their own k-mesh, these sums have 0.27 states per eV and atom at the Fermi level.", "The resistivity times λ is 18.6 × 10⁻¹⁶ Ω m² along a, 28.4 along c and 130 along b, with a harmonic mean of 31.0.", "The remaining notes are on the crystal's structure and ground state.", "The crystal's relaxation moved far from the starting structure.", "The crystal lies 63 meV per atom above another structure of this formula, one from our own calculations in space group I4/mmm."]}, "run_times": {"this_property": ["r²SCAN single point with band energies, 11 runs (12 atoms, 576 k-points, spin-polarised): from 19 s (bands at 100 k-points) to 41 s (bands at 320 k-points) on 16 vCPUs (AMD EPYC), summing to 5.7 min.", "BoltzTraP2, band interpolation and Boltzmann transport, 4 runs (12 atoms, 14 bands): from 4 s (100 irreducible k-points) to 18 s (1,639 irreducible k-points) on 4 vCPUs (AMD EPYC), summing to 34 s.", "Together these used 93 vCPU-minutes."]}}